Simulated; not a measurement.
{"formula": "La6ZnGe2S14", "space_group": "P3", "property": "band gap under pressure", "method": {"name": "r²SCAN, from cells of slightly less and more volume with the shape and atoms relaxed, at 0 K", "program": "dft", "known_error": "In our tests of r²SCAN on nine mostly stiff crystals without moments, the gap's dE/d ln V was on average 1.0 eV from the measured one and its dE/dP 7 meV per GPa, though a soft crystal's error per GPa can be many times that."}, "notes": ["The remaining notes are on the crystal's structure and ground state.", "The gap in r²SCAN is typically 20 to 30% too narrow, by our tests."], "caution": "Some of these results are doubtful; see the notes after them.", "structure": {"cell": {"a": 10.365, "c": 5.853}, "sites": [["La", "3d", 0.125, 0.3547, 0], ["La", "3d", 0.357, 0.2301, 0.4952], ["Zn", "1a", 0, 0, 0.7433], ["Ge", "1b", "1/3", "2/3", 0.4188], ["Ge", "1c", "2/3", "1/3", 0.91], ["S", "1b", "1/3", "2/3", 0.7905], ["S", "1c", "2/3", "1/3", 0.2827], ["S", "3d", 0.0868, 0.2418, 0.5277], ["S", "3d", 0.1082, 0.5868, 0.2696], ["S", "3d", 0.2442, 0.159, 1.0015], ["S", "3d", 0.522, 0.1077, 0.7632]], "relaxed_in": "r²SCAN", "starting_structure": "a guess, made by putting other elements into another crystal's structure, and relaxing or resizing it with learned potentials"}, "values": {"gap_slope_with_pressure_meV_per_GPa": null, "gap_slope_with_log_volume_eV": null, "least_direct_gap_slope_with_log_volume_eV": null, "hydrostatic_bulk_modulus_GPa": null}, "ground_state": {"method": "r²SCAN", "program": "dft", "energy_above_hull_meV_per_atom": 0, "band_gap_eV": 2.33, "magnetic_order": "none"}, "notes_on_the_results": {"notes": ["Under pressure the structure rearranges, with atoms moving by up to 1.18 Å, so the numbers that follow may be far off, and don't count as results. With 2% less and more volume (steps of 0.02 in ln V), and the shape and atoms relaxed, the pressure changes by +1.33 and −0.51 GPa, which is a bulk modulus of 46.0 GPa. Each 1% of volume changes a by 0.35% and c by 0.31%. The r²SCAN gap changes by −26 meV when squeezed and by +48 meV when stretched. Those make no single slope. The squeezed side alone gives a dE/d ln V of 1.31 eV and the stretched side 2.41, and neither counts as a result. The least direct gap changes by −12 meV when squeezed and by −39 meV when stretched. Those make no single slope. The squeezed side alone gives a dE/d ln V of 0.60 eV and the stretched side −1.97, and neither counts as a result."]}, "run_times": {"this_property": ["r²SCAN relaxation in a fixed cell, 7 runs (23 atoms, 112 k-points): from 51 s (3 steps) to 3.2 min (12 steps) on 16 vCPUs (AMD EPYC), summing to 11 min.", "r²SCAN single point with band energies, 3 runs (23 atoms, 24 k-points, bands at 28 k-points): 22 to 27 s each on 16 vCPUs (AMD EPYC), summing to 74 s.", "Together these used 3.3 vCPU-hours."]}}